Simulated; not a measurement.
{"title": "HF breaking the last Si–Si back bond of (*Si)SiF₃, on Si(111), with one F on each top Si atom (after 2 F₂)", "sort": "cleavage of the last back bond", "process": "chemical etching, by neutral molecules or atoms in a vacuum, with no ions, light or solvent", "equation": "(*Si)SiF₃ + HF(g) → *SiH + SiF₄(g)", "notation": "A star marks an atom that is bound to the rest of the solid, a dot a dangling bond, and (g) one molecule or atom in the gas.", "surface": "Si(111), with one F on each top Si atom. The surface had already been through (*Si)₃SiF + F₂(g) → (*Si)₂SiF₂ + *SiF. Then came (*Si)₂SiF₂ + F₂(g) → (*Si)SiF₃ + *SiF. Each earlier step gave the lowest such product that a search found, whatever its barrier. A freer search of one of those steps ended with another bond broken, and the search for this step didn't start from that form, whatever its energy.", "molecules": ["HF, hydrogen fluoride"], "series": [{"series": "A molecule breaks one of a surface atom's bonds (the proton's relay: none; the surface: Si(111), with one F on each top Si atom; the site: 1; the bond: to *Si (a back bond); the atom's end groups: F₃; the atom's bonds to the solid: 1; the earlier steps: 2 × F₂)", "what_changes": "the etchant", "here": "HF"}, {"series": "A molecule breaks one of a surface atom's bonds (the etchant: HF; the proton's relay: none; the atom's end groups: F₃; the atom's bonds to the solid: 1; the earlier steps: 2 × F₂; the kind of bond: one to the solid)", "what_changes": "the surface and its site", "here": "Si(111), with one F on each top Si atom; site 1; (*Si)SiF₃; bond to *Si (a back bond)"}, {"series": "A molecule breaks one of a surface atom's bonds (the etchant: HF; the proton's relay: none; the surface: Si(111), with one F on each top Si atom; the site: 1; the atom's end groups at first: F; the kind of bond: one to the solid; the earlier steps' gas: F₂)", "what_changes": "the number of earlier steps on that atom", "here": "2, (*Si)SiF₃, bond to *Si (a back bond)"}, {"series": "A molecule breaks one of a surface atom's bonds (the etchant: HX; the proton's relay: none; the surface: Si(111), with one X on each top Si atom; the site: 1; the bond: to *Si (a back bond); the atom's end groups: X₃; the atom's bonds to the solid: 1; the earlier steps: 2 × X₂)", "what_changes": "the halogen X", "here": "F"}], "method": {"slab": "The slab was cut from the bulk crystal, with 3 bilayers and an H-capped back. The lowest bilayer and its H are held. For this record DFT relaxed all but the 27 held atoms of the slab's 76 (Si₅₄H₉F₁₃), in a periodic cell of 11.53 by 11.53 Å at 120° (1.15 nm²) that is 25 Å high.", "dft": "Plane-wave PAW DFT, with a cutoff of 570 eV (around which the plane waves fade out), a 2×2 mesh of k-points shifted from Γ by 0.5 and 0.5 of a step, Gaussian smearing of 0.01 eV and a dipole correction. Each gas is one molecule in a box, at the same cutoff. Structures were converged on r²SCAN+rVV10's own forces, to 0.03 eV/Å unless a doubt says otherwise, by our optimiser, in which a learned potential only chooses the next point. Each energy is then a single point with a search for lower electronic states, magnetic ones included. The values in HSE06-D3(BJ), rev-vdW-DF2, RPBE and ωB97M-V are such single points on r²SCAN+rVV10's structures, and not those methods' own minima or saddles. RPBE has no dispersion term, so can put a state that dispersion binds, as it does a large adsorbed molecule, far too high. The values on a finer k-mesh are single points on the same structures.", "search": "Paths were searched with the potential PET-MAD (PET-MAD-S 1.6, learned from r²SCAN without spin), with D3(BJ) added. From 1 choice of reacting atoms it relaxed 100 poses with the bonds half made, tried to climb from 6 of them to saddles, and drove the bonds from 10 other starts, and found 9 paths, repeats included. 5 of the lowest paths were then tried in DFT. The record gives one that runs downhill from the gas if there is one, and otherwise the lowest, preferring those without side reactions. Each saddle has a negative curvature in DFT, and was followed down on both sides. A lower path, or another reaction altogether, may exist. Any barrier between the gas and the path's start wasn't searched for in DFT. Beside those counts, a second search from 24 new starts, with another learned potential, offered DFT one further path. The lowest product was also sought by a second search, from new starts.", "clusters": "A value “on a cluster” is the slab's in ωB97M-V, plus the named method's less ωB97M-V's on H10F4Si5, which is cut from each structure around the reacting atoms, with H on its 9 cut bonds. A gas is its own cluster. Those runs are the DFT code's, all-electron and scalar-relativistic, with the functionals in x2c-TZVPPall with added diffuse functions, and with no counterpoise correction. CCSD(T) is on restricted Hartree–Fock orbitals, with a frozen core and frozen natural orbitals, in x2c-TZVPPall, and MP2 adds the step to x2c-QZVPPall with diffuse functions, without extrapolating. Whatever the cluster leaves out, such as most of a molecule's binding by dispersion, stays the hybrid's. As a test of the cut, the change from r²SCAN+rVV10 to ωB97M-V in the barrier differs by 0.02 eV between cluster and slab, or 1% of that value.", "zero_point_terms": "They are harmonic, from the vibrations of 10 atoms at and around the reacting bonds, with all the others held.", "warnings": "The optimiser's points go through the program's interface for dynamics, which can warn of a trajectory's energy whenever the search jumps to an unrelated structure. A real change of electronic state at a given structure shows against its single point, and is then listed as a doubt."}, "known_errors": ["Where 17 saddles from the same search were set against experiments, mostly for small molecules on silicon and metals, r²SCAN+rVV10's energy from the gas was off by 0.38 eV on average (70% of their mean size), and too low in 16. Against seven measured activation energies of eliminations from silanes, halodisilanes and germanes in the gas, r²SCAN+rVV10 with zero-point terms was off by 0.18 eV on average (8%), and missed our mark on the changes between like reactions (0.28 eV off, or about 100% of their mean size). On those molecules ωB97M-V (7%) and CCSD(T) (5%) met our marks. The highest step of one atom's removal didn't predict the measured activation energies of eight whole etches of Si and SiO₂, and missed our mark. Three of those, all by halogens or their atoms, had a stage for which no path to a stable product was found, and the other five were off by 0.8 eV on average (about 80%).", "In a random 44 steps with a whole barrier, a harder search from another seed moved that by a mean 0.04 eV (3%), and lowered no highest saddle by over 0.05 eV, but in two it found only a barrier 0.3 or 0.5 eV (5 or 48%) higher. Of eight with a partial or stray path, it lowered one by 1.05 eV (75% of those barriers' mean). Of 11 with no barrier, it gave a saddle in one. ", "Energies are electronic ones, extrapolated to no smearing, with no zero-point, thermal or entropy terms and no spin–orbit coupling. They hold for this slab and coverage, and the slab's size wasn't varied for this case.", "A surface that earlier steps prepared may not be in its lowest form. ", "The earlier steps leave the group in a pit, where its neighbours' new atoms can press on it, and its leaving relieves that strain. "], "doubts": ["The full, ordered layer is an idealised ending.", "In the surface before the step F74 lies 2.4 Å under Si46, where it may not get directly from the gas.", "Some of these results are doubtful; see the notes after them."], "reacting_bonds": {"mechanism_searched": "The reacting Si atom gains F, and the Si atom from which it parts gains H.", "site_and_mechanism": "directly", "bonds_to_form": ["Si46–F77", "Si45–H78"], "bonds_to_break": ["F77–H78", "Si46–Si45"]}, "outcome": "One saddle was found on the path.", "values": [{"quantity": "barrier", "definition": "The energy of the saddle less that of the adsorbed complex. The path itself starts 0.13 eV above the latter, and no barrier between those two was calculated.", "eV": {"r²SCAN+rVV10": 1.57, "CCSD(T) on a cluster": 1.88, "HSE06-D3(BJ)": 1.67, "rev-vdW-DF2": 1.51, "RPBE": 1.46, "ωB97M-V": 1.79, "r²SCAN+rVV10 on a finer k-mesh": 1.57}, "agreement": "The slab's 4 methods with dispersion span 0.28 eV, or 18% of r²SCAN+rVV10's value.", "zero_point_term_to_add_eV": {"r²SCAN+rVV10": -0.11}}, {"quantity": "saddle's energy from the gas", "definition": "The energy of the saddle less that of the reactants apart. It's negative where the saddle lies below the gas's level.", "eV": {"r²SCAN+rVV10": 1.26, "CCSD(T) on a cluster": 1.65, "HSE06-D3(BJ)": 1.52, "rev-vdW-DF2": 1.34, "RPBE": 1.72, "ωB97M-V": 1.52, "r²SCAN+rVV10 on a finer k-mesh": 1.26}, "agreement": "The slab's 4 methods with dispersion agree on the sign, and span 0.26 eV, or 21% of r²SCAN+rVV10's value. RPBE, without dispersion, has the same sign as r²SCAN+rVV10.", "zero_point_term_to_add_eV": {"r²SCAN+rVV10": -0.04}}, {"quantity": "reverse barrier", "definition": "The energy of the saddle less that of the path's end.", "eV": {"r²SCAN+rVV10": 3.52, "CCSD(T) on a cluster": 3.96, "HSE06-D3(BJ)": 3.67, "rev-vdW-DF2": 3.46, "RPBE": 3.88, "ωB97M-V": 3.77, "r²SCAN+rVV10 on a finer k-mesh": 3.52}, "agreement": "The slab's 4 methods with dispersion span 0.31 eV, or 9% of r²SCAN+rVV10's value.", "zero_point_term_to_add_eV": {"r²SCAN+rVV10": -0.08}}, {"quantity": "largest rise", "definition": "Each method's own largest rise from one state to a later one, between the reactants and the products, among the states that it calculated. In r²SCAN+rVV10 it's from the adsorbed complex to the saddle.", "eV": {"r²SCAN+rVV10": 1.57, "CCSD(T) on a cluster": 1.88, "HSE06-D3(BJ)": 1.67, "rev-vdW-DF2": 1.51, "RPBE": 1.72, "ωB97M-V": 1.79, "r²SCAN+rVV10 on a finer k-mesh": 1.57}, "agreement": "The slab's 4 methods with dispersion span 0.28 eV, or 18% of r²SCAN+rVV10's value.", "zero_point_term_to_add_eV": {"r²SCAN+rVV10": -0.11}}, {"quantity": "adsorption energy", "definition": "The energy of the adsorbed complex less that of the reactants apart. It's negative where the gas binds, before it reacts. Only places near the reacting sites were searched.", "eV": {"r²SCAN+rVV10": -0.3, "CCSD(T) on a cluster": -0.23, "HSE06-D3(BJ)": -0.15, "rev-vdW-DF2": -0.17, "RPBE": 0.26, "ωB97M-V": -0.27, "r²SCAN+rVV10 on a finer k-mesh": -0.3}, "agreement": "The slab's 4 methods with dispersion agree on the sign, and span 0.15 eV, or 50% of r²SCAN+rVV10's value. RPBE, without dispersion, has the opposite sign to r²SCAN+rVV10.", "zero_point_term_to_add_eV": {"r²SCAN+rVV10": 0.07}}, {"quantity": "reaction energy", "definition": "The energy of the products apart less that of the reactants apart. It's negative where the step releases energy. The surface after was relaxed from this path's end, and may not be in its lowest form.", "eV": {"r²SCAN+rVV10": -1.91, "CCSD(T) on a cluster": -2.0, "HSE06-D3(BJ)": -1.85, "rev-vdW-DF2": -1.86, "RPBE": -2.41, "ωB97M-V": -1.94, "r²SCAN+rVV10 on a finer k-mesh": -1.91}, "agreement": "The slab's 4 methods with dispersion agree on the sign, and span 0.09 eV, or 5% of r²SCAN+rVV10's value. RPBE, without dispersion, has the same sign as r²SCAN+rVV10.", "zero_point_term_to_add_eV": {"r²SCAN+rVV10": 0.02}}, {"quantity": "reaction energy before anything leaves", "definition": "The energy of the path's end less that of the reactants apart.", "eV": {"r²SCAN+rVV10": -2.25, "CCSD(T) on a cluster": -2.31, "HSE06-D3(BJ)": -2.15, "rev-vdW-DF2": -2.12, "RPBE": -2.16, "ωB97M-V": -2.26, "r²SCAN+rVV10 on a finer k-mesh": -2.25}, "agreement": "The slab's 4 methods with dispersion agree on the sign, and span 0.14 eV, or 6% of r²SCAN+rVV10's value. RPBE, without dispersion, has the same sign as r²SCAN+rVV10.", "zero_point_term_to_add_eV": {"r²SCAN+rVV10": 0.04}}, {"quantity": "desorption energy of what leaves", "definition": "The energy of the products apart less that of the path's end. It includes the surface's relaxation afterwards, and no barrier to it was searched for.", "eV": {"r²SCAN+rVV10": 0.35, "CCSD(T) on a cluster": 0.3, "HSE06-D3(BJ)": 0.3, "rev-vdW-DF2": 0.26, "RPBE": -0.25, "ωB97M-V": 0.32, "r²SCAN+rVV10 on a finer k-mesh": 0.35}, "agreement": "The slab's 4 methods with dispersion agree on the sign, and span 0.09 eV, or 26% of r²SCAN+rVV10's value. RPBE, without dispersion, has the opposite sign to r²SCAN+rVV10.", "zero_point_term_to_add_eV": {"r²SCAN+rVV10": -0.02}}], "rate_constants": {"about": "log₁₀ of rates in s⁻¹ over one saddle at one site, by harmonic transition-state theory. Each takes its method's energies, and r²SCAN+rVV10's quantum vibrations of the atoms that the zero-point terms cover, with those under 50 cm⁻¹ raised to that. The spread is that of the methods with dispersion. It isn't the whole error, since tunnelling, other paths, anharmonic motion and the other atoms' entropy are left out. None is given where a barrier is too low for the theory, or from a molecule that the method binds by under 3kT. They haven't been checked against measurements, and aren't rates of growth or etching.", "tables": [{"of": "From the gas over the saddle. It's for a free site and an ideal gas at 1 Torr, and holds while adsorbed molecules mostly desorb again. None is given where they would mostly fill the site.", "rates": [{"celsius": 25, "log10_per_second": {"r²SCAN+rVV10": -17.7, "CCSD(T) on a cluster": -24.3, "HSE06-D3(BJ)": -22.1, "rev-vdW-DF2": -19.0, "RPBE": -25.5, "ωB97M-V": -22.0}, "spread_in_decades": 6.6}, {"celsius": 250, "log10_per_second": {"r²SCAN+rVV10": -9.0, "CCSD(T) on a cluster": -12.7, "HSE06-D3(BJ)": -11.5, "rev-vdW-DF2": -9.7, "RPBE": -13.4, "ωB97M-V": -11.4}, "spread_in_decades": 3.7}, {"celsius": 600, "log10_per_second": {"r²SCAN+rVV10": -4.2, "CCSD(T) on a cluster": -6.5, "HSE06-D3(BJ)": -5.7, "rev-vdW-DF2": -4.7, "RPBE": -6.9, "ωB97M-V": -5.7}, "spread_in_decades": 2.3}]}, {"of": "From the adsorbed complex over the saddle. The molecule can desorb instead, so this doesn't rank gases by how readily they react.", "rates": [{"celsius": 25, "log10_per_second": {"r²SCAN+rVV10": -12.1, "CCSD(T) on a cluster": -17.4, "HSE06-D3(BJ)": null, "rev-vdW-DF2": -11.2, "RPBE": null, "ωB97M-V": -15.9}}, {"celsius": 250, "log10_per_second": {"r²SCAN+rVV10": -1.5, "CCSD(T) on a cluster": -4.6, "HSE06-D3(BJ)": null, "rev-vdW-DF2": null, "RPBE": null, "ωB97M-V": -3.7}}, {"celsius": 600, "log10_per_second": {"r²SCAN+rVV10": 4.1, "CCSD(T) on a cluster": null, "HSE06-D3(BJ)": null, "rev-vdW-DF2": null, "RPBE": null, "ωB97M-V": null}}]}, {"of": "Backwards from the path's end over the saddle. The molecule can desorb instead, so this doesn't rank gases by how readily they react.", "rates": [{"celsius": 25, "log10_per_second": {"r²SCAN+rVV10": -46.6, "CCSD(T) on a cluster": -54.0, "HSE06-D3(BJ)": -49.1, "rev-vdW-DF2": -45.5, "RPBE": null, "ωB97M-V": -50.9}, "spread_in_decades": 8.5}, {"celsius": 250, "log10_per_second": {"r²SCAN+rVV10": -21.5, "CCSD(T) on a cluster": -25.7, "HSE06-D3(BJ)": -23.0, "rev-vdW-DF2": -20.9, "RPBE": null, "ωB97M-V": -23.9}, "spread_in_decades": 4.8}, {"celsius": 600, "log10_per_second": {"r²SCAN+rVV10": -8.1, "CCSD(T) on a cluster": -10.7, "HSE06-D3(BJ)": -9.0, "rev-vdW-DF2": -7.8, "RPBE": null, "ωB97M-V": -9.6}, "spread_in_decades": 2.9}]}]}, "notes": ["A separate search over sites and conformers found no product of this equation alone that lies more than 0.05 eV below this path's."], "states": {"about": "All of these are r²SCAN+rVV10's, unless a key names another method. An atom's number is its place in the cell, and a bonded neighbour is any atom within about 1.3 times the sum of the covalent radii, which at a saddle can be a mere contact. Energies count from the surface before the step, with any arriving gas far away. An imaginary wavenumber is from DFT's curvature along a direction that the optimiser's model gave, so its size is a lower limit. Stiff vibrations are the harmonic ones above 1300 cm⁻¹, of the atoms around the reacting bonds alone. Bader's charges are left out where their basins were doubtful, and on a slab with covalent bonds between like atoms, where their signs can mislead. Löwdin's are on another scale, and are too positive by the electrons that their orbitals miss, as their mean shows. A slab's gap and edges are those of the whole thin slab at its k-points, surface states and underside included, so they aren't the material's own. Those points omit Γ, so they can overstate even the slab's gap, and serve only to compare states. Where a molecule has no bound empty level, its LUMO is a state of its box. The dipole is the whole cell's, and is positive where its positive end is on top.", "in_order": [{"state": "the surface before the step", "is": "a minimum", "lengths_Å": {"Si46–Si45": 2.37}, "bonded_neighbours_Å": {"Si45": "Si48 2.34, Si54 2.34, Si46 2.37, Si30 2.47", "Si46": "F64 1.57, F75 1.58, F73 1.58, Si45 2.37"}, "loewdin_charges_e": {"Si45": -0.1, "Si46": 1.7, "mean of all atoms": 0.05}, "gap_eV": {"r²SCAN+rVV10": 1.43, "HSE06-D3(BJ)": 1.86}, "band_edges_from_the_vacuum_eV": {"r²SCAN+rVV10": {"highest_filled": -6.97, "lowest_empty": -5.55}, "HSE06-D3(BJ)": {"highest_filled": -7.37, "lowest_empty": -5.51}}, "dipole_e_Å": -1.26}, {"state": "the arriving gas", "is": "a molecule of HF", "lengths_Å": {"F77–H78": 0.92}, "stiff_vibrations_per_cm": [4095], "bonded_neighbours_Å": {"F77": "H78 0.92", "H78": "F77 0.92"}, "loewdin_charges_e": {"F77": -0.46, "H78": 0.53, "mean of all atoms": 0.04}, "homo_lumo_gap_eV": {"r²SCAN+rVV10": 9.73, "HSE06-D3(BJ)": 10.74}}, {"state": "the adsorbed complex", "is": "a minimum off the path, the lowest that was found with the gas whole, which may lie at another site", "energy_eV": -0.3, "lengths_Å": {"F77–H78": 0.94, "H78–F64": 1.69, "F77–Si53": 2.94}, "stiff_vibrations_per_cm": [3782], "bonded_neighbours_Å": {"Si53": "F71 1.60, Si40 2.33, Si41 2.35, Si44 2.36", "F64": "Si46 1.60", "F77": "H78 0.94", "H78": "F77 0.94"}, "loewdin_charges_e": {"Si53": 0.75, "F64": -0.45, "F77": -0.45, "H78": 0.5, "mean of all atoms": 0.05}, "gap_eV": {"r²SCAN+rVV10": 1.43, "HSE06-D3(BJ)": 1.87}, "dipole_e_Å": -1.12}, {"state": "the path's start", "is": "a minimum", "energy_eV": -0.17, "lengths_Å": {"Si46–F77": 3.72, "Si45–H78": 4.43, "F77–H78": 0.93, "Si46–Si45": 2.37}}, {"state": "the saddle", "is": "a saddle", "energy_eV": 1.26, "lengths_Å": {"Si46–F77": 1.93, "Si45–H78": 1.98, "F77–H78": 1.07, "Si46–Si45": 2.73}, "angles_deg": {"H78–F77–Si46": 74, "Si45–Si46–F77": 78, "F77–H78–Si45": 158, "Si46–Si45–H78": 45}, "imaginary_wavenumber_per_cm": 555, "stiff_vibrations_per_cm": [1813], "bonded_neighbours_Å": {"Si45": "Si54 2.33, Si48 2.35, Si30 2.49, Si46 2.73", "Si46": "F64 1.57, F75 1.57, F73 1.60, F77 1.93, Si45 2.73", "F77": "H78 1.07, Si46 1.93", "H78": "F77 1.07"}, "loewdin_charges_e": {"Si45": -0.12, "Si46": 1.85, "F77": -0.36, "H78": 0.32, "mean of all atoms": 0.05}, "gap_eV": {"r²SCAN+rVV10": 1.42, "HSE06-D3(BJ)": 1.85}, "dipole_e_Å": -1.25}, {"state": "the path's end", "is": "a minimum", "energy_eV": -2.25, "lengths_Å": {"Si46–F77": 1.57, "Si45–H78": 1.47, "F77–H78": 2.66, "Si46–Si45": 4.59}, "stiff_vibrations_per_cm": [2297], "bonded_neighbours_Å": {"Si45": "H78 1.47, Si54 2.33, Si48 2.33, Si30 2.33", "Si46": "F64 1.56, F73 1.56, F75 1.56, F77 1.57", "F77": "Si46 1.57", "H78": "Si45 1.47"}, "loewdin_charges_e": {"Si45": 0.09, "Si46": 2.16, "F77": -0.47, "H78": -0.05, "mean of all atoms": 0.05}, "gap_eV": {"r²SCAN+rVV10": 1.47, "HSE06-D3(BJ)": 1.9}, "dipole_e_Å": -1.08}, {"state": "the surface after the step", "is": "a minimum", "lengths_Å": {"Si45–H78": 1.47}, "stiff_vibrations_per_cm": [2319], "bonded_neighbours_Å": {"Si45": "H78 1.47, Si48 2.32, Si54 2.33, Si30 2.34", "H78": "Si45 1.47"}, "loewdin_charges_e": {"Si45": 0.06, "H78": -0.04, "mean of all atoms": 0.05}, "gap_eV": {"r²SCAN+rVV10": 1.47, "HSE06-D3(BJ)": 1.91}, "band_edges_from_the_vacuum_eV": {"r²SCAN+rVV10": {"highest_filled": -6.84, "lowest_empty": -5.37}, "HSE06-D3(BJ)": {"highest_filled": -7.22, "lowest_empty": -5.31}}, "dipole_e_Å": -1.16}, {"state": "the leaving gas", "is": "a molecule of SiF₄", "lengths_Å": {"Si46–F77": 1.56}, "bonded_neighbours_Å": {"Si46": "F75 1.56, F77 1.56, F73 1.56, F64 1.56", "F77": "Si46 1.56"}, "loewdin_charges_e": {"Si46": 2.19, "F77": -0.47, "mean of all atoms": 0.06}, "homo_lumo_gap_eV": {"r²SCAN+rVV10": 10.51, "HSE06-D3(BJ)": 11.53}}]}, "structures": {"about": "Positions in Å of the reacting groups and the atoms that hold them, with the vacuum along +z. The minima and saddles are r²SCAN+rVV10's. The slab is periodic in its plane, so two bonded atoms may be printed a cell apart.", "the path's start": "Si30 3.88 2.27 11.60; Si45 3.99 2.03 14.05; Si46 4.04 3.31 16.05; Si48 5.87 0.74 14.55; Si54 1.92 1.06 14.57; F64 3.99 2.19 17.16; F73 2.77 4.22 16.27; F75 5.32 4.16 16.42; F77 7.45 2.31 17.15; H78 6.96 1.54 17.29", "the saddle": "Si30 3.87 2.25 11.62; Si45 4.01 2.07 14.10; Si46 3.72 3.40 16.46; Si48 5.92 0.79 14.55; Si54 1.96 1.05 14.58; F64 3.74 2.15 17.40; F73 2.18 3.61 16.05; F75 3.93 4.73 17.27; F77 5.64 3.35 16.26; H78 5.23 3.02 15.33", "the path's end": "Si30 3.87 2.17 11.37; Si45 4.01 2.18 13.70; Si46 4.17 4.55 17.62; Si48 5.82 0.96 14.50; Si54 2.00 1.37 14.52; F64 4.24 4.02 19.08; F73 2.77 5.20 17.36; F75 5.29 5.61 17.38; F77 4.39 3.36 16.63; H78 4.44 3.56 13.97"}, "notes_on_the_results": {"doubts": ["DFT also followed a path whose top lies 0.78 eV lower. It was passed over for a side reaction or for its product, so there may be an easier way."]}, "run_times": ["search for the lowest product with the learned potential PET-MAD and D3(BJ), 4 runs (74 to 78 atoms): 88 to 275 s each on 16 vCPUs (AMD EPYC, Intel Xeon).", "r²SCAN+rVV10 relaxation, with the learned potential PET-MAD choosing the steps, 17 runs (72 to 78 atoms): 29 to 355 s each on 16 vCPUs (AMD EPYC, Intel Xeon).", "r²SCAN+rVV10 single point, with a search for lower electronic states, 21 runs (72 to 78 atoms): 42 to 207 s each on 16 vCPUs (AMD EPYC, Intel Xeon).", "r²SCAN+rVV10 relaxation of a molecule in the DFT code, with the learned potential PET-MAD choosing the steps, 4 runs (2 to 5 atoms): 11 to 51 s each on 8 vCPUs (AMD EPYC).", "r²SCAN+rVV10 single point of a molecule in the DFT code, with a search for lower electronic states, 6 runs (2 to 5 atoms): 13 to 31 s each on 8 vCPUs (AMD EPYC).", "relaxations with the learned potential PET-MAD and D3(BJ) (76 atoms): 216 s on 8 vCPUs (AMD EPYC).", "search for the step's paths with the learned potential PET-MAD and D3(BJ) (78 atoms): 1,443 s on 16 vCPUs (Intel Xeon).", "starts for a second search with the learned potential PET-MAD and D3(BJ) (78 atoms): 276 s on 8 vCPUs (AMD EPYC).", "searches for saddles and their ends with a learned potential, and not DFT (78 atoms): 143 s on one shared H100.", "single points on a second search's paths with the learned potential PET-MAD and D3(BJ) (78 atoms): 42 s on 4 vCPUs (AMD EPYC).", "r²SCAN+rVV10 search for saddles and their ends in the DFT code, with the learned potential PET-MAD choosing the steps (78 atoms): 2,053 s on 16 vCPUs (AMD EPYC).", "first guesses at the step's saddles with the learned potential PET-MAD and D3(BJ) (78 atoms): 131 s on 16 vCPUs (Intel Xeon).", "relaxations with a learned potential, and not DFT (73 atoms): 24 s on one shared H100.", "checks of the proposed structures with the learned potential PET-MAD and D3(BJ) (78 atoms): 31 s on 8 vCPUs (Intel Xeon).", "rev-vdW-DF2 single point of a molecule in the DFT code, with a search for lower electronic states, 2 runs (2 to 5 atoms): 9 to 17 s each on 8 vCPUs (AMD EPYC).", "RPBE single point of a molecule in the DFT code, with a search for lower electronic states, 2 runs (2 to 5 atoms): 6 to 10 s each on 8 vCPUs (AMD EPYC).", "HSE06-D3(BJ) single point of a molecule in the DFT code, with a search for lower electronic states, 2 runs (2 to 5 atoms): 12 to 16 s each on 8 vCPUs (AMD EPYC).", "ωB97M-V single point of a molecule in the DFT code, with a search for lower electronic states, 2 runs (2 to 5 atoms): 30 to 40 s each on 8 vCPUs (AMD EPYC).", "rev-vdW-DF2 single point, with a search for lower electronic states (76 atoms): 44 s on 16 vCPUs (AMD EPYC).", "RPBE single point, with a search for lower electronic states (76 atoms): 36 s on 16 vCPUs (AMD EPYC).", "HSE06-D3(BJ) single point, with a search for lower electronic states (76 atoms): 15 s on one H200.", "ωB97M-V single point, with a search for lower electronic states (76 atoms): 40 s on one H200.", "rev-vdW-DF2 single points on 4 structures in the DFT code, with a search for lower electronic states (78 atoms): 177 s on 16 vCPUs (AMD EPYC).", "RPBE single points on 4 structures in the DFT code, with a search for lower electronic states (78 atoms): 180 s on 16 vCPUs (Intel Xeon).", "HSE06-D3(BJ) single points on 4 structures in the DFT code, with a search for lower electronic states (78 atoms): 66 s on one H200.", "ωB97M-V single points on 4 structures in the DFT code, with a search for lower electronic states (78 atoms): 184 s on one H100.", "r²SCAN+rVV10 single points on 4 structures in the DFT code, with a search for lower electronic states (78 atoms): 1,005 s on 16 vCPUs (AMD EPYC).", "r²SCAN+rVV10 force constants by finite differences in the DFT code, 5 runs (73 to 78 atoms): 260 to 878 s each on 16 vCPUs (AMD EPYC, Intel Xeon).", "r²SCAN+rVV10 force constants by finite differences in the DFT code, 2 runs (2 to 5 atoms): 25 to 86 s each on 8 vCPUs (AMD EPYC).", "single points of a molecule or a capped cluster in HSE06-D3(BJ), ωB97M-V, r²SCAN+rVV10, in a triple-zeta basis, in the DFT code, 7 runs (2 to 19 atoms): 3 to 26 s each on 8 vCPUs (AMD EPYC, Intel Xeon).", "CCSD(T) of a molecule or a capped cluster in a triple-zeta basis, with MP2 in a quadruple-zeta one, in the DFT code, 4 runs (17 to 19 atoms): 80 to 153 s each on 16 vCPUs (AMD EPYC).", "CCSD(T) of a molecule or a capped cluster in a triple-zeta basis, with MP2 in a quadruple-zeta one, in the DFT code, 3 runs (2 to 14 atoms): 4 to 81 s each on 8 vCPUs (AMD EPYC, Intel Xeon)."]}